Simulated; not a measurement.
{"formula": "Y5Ga2Sn", "space_group": "I4/mcm", "property": "magnetic moments under pressure", "method": {"name": "r²SCAN, from cells of slightly less and more volume with the shape and atoms relaxed, at 0 K", "program": "dft", "known_error": "In our tests of r²SCAN on three strongly magnetic metals, the net moment's fall with pressure was within 12% of the measured one in two of them, but three times too small in YFe₂, and in 29 crystals whose d ln m/d ln V was 1 or more, another meta-GGA found no magnetic order in half, and typically differed by a factor of two in the rest."}, "notes": ["The values leave out spin–orbit coupling."], "caution": "The crystal's structure or ground state is in some doubt; see the notes after the results.", "structure": {"cell": {"a": 7.867, "c": 13.812}, "sites": [["Y", "4c", 0, 0, 0], ["Y", "16l", 0.163, 0.663, 0.1428], ["Ga", "8h", 0.3701, 0.8701, 0], ["Sn", "4a", 0, 0, 0.25]], "relaxed_in": "r²SCAN", "starting_structure": "a calculated one from the Open Quantum Materials Database"}, "values": {"log_moment_slope_with_log_volume": 3.5, "hydrostatic_bulk_modulus_GPa": 62.0}, "ground_state": {"method": "r²SCAN", "program": "dft", "energy_above_hull_meV_per_atom": 0, "magnetic_order": "ferromagnetic", "kind_of_order_is_decided_in_this_method": false}, "notes_on_the_results": {"notes": ["With 2% less and more volume (steps of 0.02 in ln V), and the shape and atoms relaxed, in the same magnetic order, the pressure changes by +1.29 and −1.19 GPa, which is a bulk modulus of 62.0 GPa. Each 1% of volume changes a by 0.29% and c by 0.42%.", "The integral of the spin density's size, which is 0.11 μB per atom, changes by −7.34% when squeezed and by +6.67% when stretched, so d ln m/d ln V is 3.50. The net moment changes by −0.059 and +0.052 μB per formula unit.", "The remaining notes are on the crystal's structure and ground state.", "The magnetic order is undecided, since the lowest states are too close to rank with confidence. DFT often gives a metal weak moments that the real one lacks, so this one's may not be real."]}, "run_times": {"this_property": ["r²SCAN relaxation in a fixed cell, 7 runs (16 atoms, 200 k-points, spin-polarised): from 55 s (1 step) to 2.2 min (4 steps) on 16 vCPUs (Intel Xeon), summing to 10 min."]}}